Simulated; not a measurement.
{"formula": "HfTa2Mo3", "space_group": "P4/mmm", "property": "orbital make-up of the electronic states", "method": {"name": "r²SCAN, with Löwdin's projections of the states", "program": "our DFT code", "known_error": "In our tests on 61 crystals, our DFT code and VASP agreed within 0.05 eV on a centre and 1 point on a share nine times in ten, but another choice of orbitals often changes a share by 10 to 60% of itself, and typically moves a centre by 0.1 eV, or by 0.3 for an early metal's d and 0.7 for a metal's p."}, "notes": ["Our DFT code projects the states on free atoms' orbitals, made orthogonal by Löwdin's method, and our own script averages over energy, so counts and shares are approximate.", "A shell's centre is the mean energy of the middle 80% of its filled states, over all its element's atoms, and its marks are the means around their 10% and 90% points. Its count includes its share of the bonds, so a formally empty shell has one too.", "Energies are from the Fermi level, and states are counted down to −17 eV. A shell may have gaps between its marks, so its centre is a mean and needn't be a level. Weight in a distant band can pull a mark far out, and the centre too.", "Densities of states are of both spins, and are converged to about 5%, except beside narrow peaks and in dips. Those at the Fermi level are averaged over about 0.1 eV, so beside a steep edge they take in its tail.", "The rest of the states lies in shells that aren't named, such as most elements' outer s, or in no orbital, as between the atoms. Most metals' empty p shells aren't projected on, so their neighbours' counts and shares take in part of that weight.", "These states are calculated without spin–orbit coupling, which would split Hf 5d and Ta 5d."], "values": {"filled_shells": {"Hf 5d": {"electrons_per_atom": 3.0, "centre_eV": -1.68, "lower_mark_eV": -3.6, "upper_mark_eV": -0.3}, "Ta 5d": {"electrons_per_atom": 3.9, "centre_eV": -2.02, "lower_mark_eV": -3.9, "upper_mark_eV": -0.5}, "Mo 4d": {"electrons_per_atom": 5.3, "centre_eV": -1.81, "lower_mark_eV": -3.7, "upper_mark_eV": -0.4}}, "states_at_the_fermi_level_per_eV_per_atom": 1.06, "mean_states_per_eV_per_atom_in_ranges_from_the_fermi_level": {"−1.5 to 0 eV": 1.38, "−0.3 to 0 eV": 1.31, "0 to 0.3 eV": 0.79, "0 to 1.5 eV": 0.49}, "shares_at_the_fermi_level_percent": {"Mo 4d": 55, "Ta 5d": 18, "Hf 5d": 13, "the rest": 14}, "states_at_the_fermi_level_per_eV_per_atom_of_its_element": {"Hf 5d": 0.81, "Ta 5d": 0.57, "Mo 4d": 1.16}}, "structure": {"cell": {"a": 3.234, "c": 9.824}, "sites": [["Hf", "1a", 0, 0, 0], ["Ta", "2g", 0, 0, 0.3354], ["Mo", "1d", 0.5, 0.5, 0.5], ["Mo", "2h", 0.5, 0.5, 0.1769]], "relaxed_in": "r²SCAN", "starting_structure": "a calculated one from the Alexandria database"}, "ground_state": {"method": "r²SCAN", "program": "our DFT code", "energy_above_hull_meV_per_atom": 67, "magnetic_order": "none"}, "notes_on_the_results": {"notes": ["Within 1.5 eV of the Fermi level the density of states, per eV and atom and averaged over about 0.1 eV, is highest (1.69) at −0.65 eV. It stays above half of that from −2.18 to +0.13 eV, which reaches beyond those 1.5 eV. Within 1.5 eV of the Fermi level it is lowest (0.19) at +1.40 eV."]}, "run_times": {"this_property": ["Our DFT code, r²SCAN single point with density of states (6 atoms, 484 k-points, 2,800-point k-mesh for the density of states): 17 s on 4 vCPUs (AMD EPYC)."]}}